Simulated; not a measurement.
{"material": "amorphous Si₆₃Zn₃₇ oxide", "nominal_atomic_percent": {"O": 61.98, "Si": 23.95, "Zn": 14.07}, "how_its_cells_were_made": "The learned potential PET-MAD-S 1.6 cooled 6 melts of about 100 atoms (starting temperature 3700 to 4100 K) at 82 to 90 K/ps, with its pressure corrected to DFT's, to 45% of their starting temperature, and then to 300 K in a few ps. VASP, in r²SCAN+rVV10 without spin, then relaxed each glass's atoms and volume at 0 K. Springs kept the hot anions from pairing. So fast a quench leaves more disorder than a real glass has, and the composition may really crystallise or unmix.", "cell": "Number 5 of 6. One cell's values scatter about the glass's.", "atoms_in_the_cell": {"O": 62, "Si": 24, "Zn": 14}, "structure": {"method": "A learned potential's quench, last relaxed in r²SCAN+rVV10 by our DFT code.", "cubic_cell_side_angstrom": 11.358, "positions_angstrom": {"O": [[6.22, 8.72, 8.2], [2.36, 0.58, 11.05], [5.52, 4.55, 0.07], [1.47, 9.43, 4.46], [7.8, 8.8, 5.98], [0.54, 2.41, 4.75], [10.06, 3.87, 1.13], [8.04, 1.52, 8.01], [4.27, 7.83, 2.44], [6.16, 0.01, 9.41], [4.67, 0.66, 2.71], [6.12, 0.08, 6.94], [7.24, 1.28, 4.91], [0.97, 0.27, 8.79], [3.15, 2.86, 3.78], [0.84, 4.85, 6.35], [10.54, 5.87, 8.5], [0.76, 6.99, 4.93], [9.58, 10.14, 1.38], [9.54, 2.99, 5.87], [4.51, 1.0, 5.23], [4.68, 2.83, 9.52], [8.7, 5.46, 10.95], [8.96, 0.36, 10.63], [9.93, 6.37, 6.09], [3.37, 5.71, 1.17], [3.74, 9.14, 7.21], [10.09, 11.05, 3.83], [1.38, 2.48, 7.49], [2.15, 0.75, 3.6], [2.58, 8.05, 0.34], [3.32, 4.03, 6.85], [10.78, 4.74, 4.22], [6.12, 3.52, 6.79], [6.08, 10.27, 4.58], [6.15, 4.87, 9.1], [3.82, 7.25, 9.58], [5.36, 1.42, 0.4], [6.29, 6.14, 2.09], [0.07, 10.56, 10.95], [1.2, 7.32, 9.47], [10.25, 3.42, 9.9], [5.5, 6.06, 6.85], [8.08, 5.19, 7.41], [3.46, 0.87, 7.96], [7.3, 0.91, 1.94], [6.21, 7.7, 4.25], [10.75, 8.53, 3.17], [2.35, 9.65, 9.73], [0.9, 2.83, 2.21], [8.21, 9.24, 3.4], [9.82, 2.49, 3.24], [0.04, 5.48, 10.91], [5.72, 3.03, 2.59], [8.28, 10.27, 8.05], [1.69, 7.37, 2.63], [7.29, 2.76, 10.43], [4.54, 5.64, 3.89], [8.69, 7.65, 8.11], [1.55, 0.06, 6.26], [10.59, 1.18, 1.12], [1.62, 4.82, 8.81]], "Si": [[10.11, 11.22, 0.28], [1.78, 4.04, 7.39], [7.1, 9.0, 4.55], [10.68, 2.6, 1.81], [5.81, 1.58, 1.93], [6.02, 0.32, 5.34], [1.61, 2.33, 3.55], [5.37, 6.86, 3.18], [11.24, 5.75, 5.42], [9.29, 6.27, 7.57], [0.51, 5.86, 9.42], [5.98, 3.61, 10.15], [7.69, 8.82, 7.61], [7.24, 0.14, 8.2], [2.48, 8.08, 10.09], [1.45, 10.97, 10.19], [3.74, 1.28, 3.83], [10.03, 4.55, 11.0], [10.44, 3.2, 4.62], [6.48, 4.95, 7.52], [9.68, 9.72, 2.94], [1.85, 0.93, 7.61], [0.84, 8.11, 3.76], [2.97, 7.22, 1.67]], "Zn": [[7.1, 0.79, 11.08], [4.68, 10.49, 8.2], [7.8, 2.56, 6.36], [8.48, 0.97, 3.43], [7.32, 5.53, 0.73], [0.48, 11.18, 4.67], [4.72, 4.51, 2.09], [4.28, 5.86, 10.77], [4.36, 5.01, 5.6], [4.48, 2.55, 7.59], [2.47, 9.66, 6.05], [4.74, 7.59, 7.79], [9.01, 2.15, 9.54], [3.9, 1.39, 10.52]]}}, "density": {"method": "The volume that VASP's r²SCAN+rVV10 gave after the learned potential's quench.", "known_error": "It was 4% from the measured density (root mean square) in 45 oxide glasses and dense films.", "g_per_cm3": 2.93}, "thermal_conductivity": {"method": "Calculated by the harmonic theory of Allen and Feldman, in r²SCAN+rVV10 without spin, by our plane-wave PAW DFT code. That relaxed the cell's atoms again at its volume, to 0.003 eV/Å, and found its force constants by perturbation theory, at 500 eV and Γ. They were interpolated to 4×4×4 wavevectors, with the long-ranged forces of the Born charges. A mode's diffusivity sums its couplings to the others by the heat flux, and we gave that sum's delta function a Gaussian's standard deviation of 1.3 meV, which is four spacings of the lower half of the modes. The modes have Bose–Einstein statistics, and the structure is frozen at every temperature. Anharmonicity, the long free paths of sound waves, any electrons' heat and a film's interfaces are left out.", "known_error": "It usually reads low, and it failed its check on films. For about 55 bulk oxide glasses at room temperature, it gave a median 0.8 of the measured value, and 0.65 to 1.1 for eight in ten. About a quarter of those were measured as diffusivities, which we multiplied by our own heat capacities. For 19 oxide and nitride films the median was 0.8 too, but that range was 0.5 to 1.6, and it predicted the changes between one laboratory's films no better than assuming none. In–Zn and In–Ga–Zn oxides read 0.45 to 0.75, and no oxide of Hf or Zr could be checked. Other temperatures are nearly unchecked, and the cold values can be much lower still, as Si₃N₄'s was at 100 K.", "at_300_k_w_per_m_k": 0.739, "along_x_y_and_z_at_300_k_w_per_m_k": [0.782, 0.73, 0.705], "by_temperature_w_per_m_k": {"100 K": 0.41, "150 K": 0.542, "200 K": 0.63, "250 K": 0.693, "300 K": 0.739, "400 K": 0.802, "500 K": 0.841, "600 K": 0.867}}, "dielectric_response": {"method": "Perturbation theory in r²SCAN+rVV10 by our DFT code, on a shifted 2×2×2 mesh, with the ions' part from the harmonic modes at Γ. One soft mode can dominate that part in a cell.", "known_error": "These weren't themselves checked against measurements. In 356 oxide cells both constants were a median 2% above those of a method in VASP, whose static constant erred by about 25% against measured oxides. That one was 1.6 to 1.8 times too high for five of nine films with much La or Zr, and only 0.4 to 0.6 of the four highest measured constants, those of Nb₂O₅, SrTa₂O₆, LaLuO₃ and a bismuth borate.", "electronic_dielectric_constant": 2.43, "static_dielectric_constant": 5.5, "mean_born_charges_e": {"O": -1.67, "Si": 3.17, "Zn": 1.96}}, "run_times": ["r²SCAN+rVV10 relaxation, perturbation theory with a field and Allen–Feldman sums in our DFT code (100 atoms): 465 s on 16 vCPUs (AMD EPYC)."]}